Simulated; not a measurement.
{"formula": "Sr3Mn2TiO9", "space_group": "P-3m1", "property": "magnetic ground state among collinear orders", "method": {"name": "r²SCAN+U (U = 1.7 eV on Mn and 1.4 eV on Ti)", "program": "dft", "known_error": "On oxides and halides with a U in our tests, it told rightly whether a magnet has a net moment or is an antiferromagnet in 158 of 184, missed measured ordered moments by 0.3 μB on average, and gave an order to 10 of 11 that really have none. Its competing phases and elements may have used one too. Put on one zero, their energies agreed within 0.13 meV per atom in nine of ten, but about one magnetic run in fifty ended in another state."}, "notes": ["The moments are spins alone, and a site's is that within a sphere whose radius is about 0.4 of its atom's shortest bond.", "In our tests on oxides, the gap in r²SCAN with a U missed measured ones by 0.5 eV on average, and was about as often too wide as too narrow."], "caution": "Some of these results are doubtful; see the notes after them.", "values": {"magnetic_order": "antiferromagnetic", "kind_of_order_is_decided_in_this_method": true, "net_moment_μB_per_formula_unit": 0.0, "site_moments_μB": {"Mn": [2.52, -2.52]}, "list_of_orders": [{"order": "the ground state's order (spins opposed in all of the Mn–Mn pairs at 3.83 Å and 1/3 at 5.43 Å)", "energy_meV_per_magnetic_atom": -53}, {"order": "spins opposed in all of the Mn–Mn pairs at 3.83 Å and none at 5.43 Å", "energy_meV_per_magnetic_atom": -45}, {"order": "spins opposed in 2/3 of the Mn–Mn pairs at 3.83 Å and 2/3 at 5.43 Å", "energy_meV_per_magnetic_atom": -41}, {"order": "spins opposed in 2/3 of the Mn–Mn pairs at 3.83 Å and 5/9 at 5.43 Å", "energy_meV_per_magnetic_atom": -41}, {"order": "parallel spins", "energy_meV_per_magnetic_atom": 0}]}, "structure": {"cell": {"a": 5.42, "c": 6.64}, "sites": [["Sr", "1a", 0, 0, 0], ["Sr", "2d", "1/3", "2/3", 0.3279], ["Mn", "2d", "1/3", "2/3", 0.8353], ["Ti", "1b", 0, 0, 0.5], ["O", "3e", 0.5, 0, 0], ["O", "6i", 0.1694, 0.8306, 0.6698]], "relaxed_in": "r²SCAN+U (U = 1.7 eV on Mn and 1.4 eV on Ti)", "starting_structure": "a calculated one from the Alexandria database"}, "ground_state": {"method": "r²SCAN+U", "program": "dft", "energy_above_hull_meV_per_atom": 11}, "notes_on_the_results": {"notes": ["By their coarse meshes of k-points, the list's energies can be several meV off.", "Spins are opposed in all of the Mn–Mn pairs at 3.82 Å and in none at 5.42 Å. The spins form alternating (001) layers, 2.2 to 4.5 Å apart. The pairs that O bridges at over 140° are Mn–O–Mn at 3.82 Å (180°), all opposed.", "This is the lowest state found from nine collinear starts. The list's distances and energies, per Mn, are from rougher runs with fewer k-points, on the structure relaxed from parallel spins. With the two compared states relaxed and with the full k-points, this state lies 54 meV per Mn below parallel spins. The list leaves out further states, from −26 up."]}}